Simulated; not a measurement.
{"formula": "Li2Ge4O9", "space_group": "Pca2_1", "property": "Bader charges", "method": {"name": "r²SCAN, with Bader's analysis of the density", "program": "our DFT code", "known_error": "In our tests on over 100 crystals, our DFT code's and VASP's mean charges of an element differed by 0.01 e in the median, and by about 0.3 e at most, in perchlorates, where our DFT code's match a calculation with all the electrons."}, "notes": ["Sites are numbered by element in the order of the structure's list, and are given only where an element's atoms differ by 0.05 e or more.", "A Bader charge is not an oxidation state: in a salt it's usually smaller, and in an alloy it also counts how the atoms share the space.", "Our own script averages the atoms' charges, and gives any maximum of the density on a bond between two like atoms of a non-metal or metalloid to those atoms.", "The remaining notes are on the crystal's structure and ground state.", "The gap in r²SCAN is typically 20 to 30% too narrow, by our tests."], "values": {"mean_charges_e": {"Li": 0.91, "Ge": 2.53, "O": -1.33}, "charges_of_unlike_sites_e": {"Ge1": 2.5, "Ge2": 2.5, "Ge3": 2.6, "Ge4": 2.5}, "mean_basin_volumes_Å3": {"Li": 3.4, "Ge": 7.1, "O": 15.1}}, "structure": {"cell": {"a": 15.888, "b": 4.634, "c": 9.321}, "sites": [["Li", "4a", 0.0193, 0.0919, 0], ["Li", "4a", 0.2342, 0.9423, 0.1918], ["Ge", "4a", 0.0942, 0.4754, 0.6705], ["Ge", "4a", 0.0985, 0.4985, 0.2507], ["Ge", "4a", 0.1562, 0.9819, 0.4608], ["Ge", "4a", 0.204, 0.4872, 0.9595], ["O", "4a", 0.0043, 0.3424, 0.184], ["O", "4a", 0.0693, 0.7541, 0.3785], ["O", "4a", 0.071, 0.1987, 0.5487], ["O", "4a", 0.1253, 0.343, 0.8424], ["O", "4a", 0.1453, 0.667, 0.0974], ["O", "4a", 0.1611, 0.2063, 0.2957], ["O", "4a", 0.1649, 0.7435, 0.6219], ["O", "4a", 0.2366, 0.744, 0.3697], ["O", "4a", 0.2419, 0.2069, 0.5427]], "relaxed_in": "r²SCAN", "starting_structure": "a measured one from the Crystallography Open Database"}, "ground_state": {"method": "r²SCAN", "program": "our DFT code", "energy_above_hull_meV_per_atom": 17, "magnetic_order": "none"}, "run_times": {"this_property": ["Our DFT code, r²SCAN single point with Bader charges (60 atoms, 60 k-points): 64 s on 16 vCPUs (AMD EPYC)."]}}